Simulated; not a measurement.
{"formula": "Cu2In2Te3S", "space_group": "C2", "property": "Seebeck coefficient against doping and temperature", "of": {"carriers": "electrons"}, "method": {"name": "Boltzmann equation at a constant relaxation time, on HSE06's bands with spin–orbit coupling, as our own script fitted them to its levels and r²SCAN's", "program": "The DFT code and BoltzTraP2 26.3.1", "known_error": "In our tests on 16 doped crystals with gaps under 1 eV in r²SCAN, it missed 66 measured coefficients by 20 μV/K in the median, and nine in ten by under 70."}, "notes": ["BoltzTraP2 interpolated the bands from 366 k-points that symmetry leaves distinct, and misses further points near the edges by about 3 meV.", "Each mass is that of one parabolic band with as many electrons and the same conductivity or Seebeck coefficient.", "The values without an axis are for grains of all orientations side by side. In so low a symmetry the axes are the conductivity's principal ones, which are found anew at each doping and temperature.", "While one sign of carrier conducts, the coefficient depends on how the relaxation time changes with energy, and not on its length. The second set of values has scattering in proportion to the density of states, which in doped crystals missed measurements by more, nearly always falling short, and sometimes had the wrong sign.", "Doping only moves the Fermi level in the static crystal's bands, which is crude at 10²¹ per cm³. Phonon drag and polarons are left out, and whether the crystal can be so doped or so heated isn't calculated.", "The remaining notes are on the crystal's structure and ground state.", "r²SCAN+rVV10 puts Cu's and Ag's filled d levels too high, so such a compound's gap is typically 0.6 to 1.1 eV too narrow, and can close.", "With spin–orbit coupling a gap in r²SCAN+rVV10 is usually too narrow, so it needn't be nearer the real one than the gap without."], "caution": "Some of these results are doubtful; see the notes after them.", "structure": {"cell": {"a": 13.473, "b": 6.014, "c": 6.04, "beta": 116.6}, "sites": [["Cu", "4c", 0.1131, 0, 0.8351], ["In", "4c", 0.1203, 0.4564, 0.3844], ["Te", "2a", 0, 0.759, 0], ["Te", "4c", 0.2492, 0.7257, 0.7884], ["S", "2b", 0, 0.2036, 0.5]], "relaxed_in": "r²SCAN+rVV10", "starting_structure": "a calculated one from the Open Quantum Materials Database"}, "values": {"net_doping_per_cm3": [1e+18, 1e+19, 1e+20, 1e+21], "seebeck_coefficient_microvolt_per_K": {"300 K": [-217, -70, -51, null], "600 K": [-307, -139, -92, null], "900 K": [-384, -213, -132, null]}, "seebeck_coefficient_with_scattering_by_density_of_states_microvolt_per_K": {"300 K": [-172, -32, 30, null], "600 K": [-246, -72, 33, null], "900 K": [-298, -114, 15, null]}, "seebeck_coefficient_by_axis_microvolt_per_K": {"best conducting": {"300 K": [-217, -70, -54, null], "600 K": [-308, -140, -97, null], "900 K": [-387, -217, -137, null]}, "second": {"300 K": [-212, -69, -51, null], "600 K": [-304, -137, -93, null], "900 K": [-382, -212, -135, null]}, "third": {"300 K": [-222, -72, -45, null], "600 K": [-311, -139, -82, null], "900 K": [-382, -208, -118, null]}}, "conductivity_over_relaxation_time_1e18_per_ohm_m_s": {"300 K": [0.23, 2.0, 12, null], "600 K": [0.21, 1.8, 11, null], "900 K": [0.18, 1.6, 10, null]}, "conductivity_over_relaxation_time_by_axis_1e18_per_ohm_m_s": {"best conducting": {"300 K": [0.26, 2.3, 14, null], "600 K": [0.24, 2.1, 13, null], "900 K": [0.2, 1.8, 12, null]}, "second": {"300 K": [0.25, 2.1, 12, null], "600 K": [0.22, 1.9, 11, null], "900 K": [0.19, 1.7, 11, null]}, "third": {"300 K": [0.18, 1.7, 8.9, null], "600 K": [0.16, 1.5, 8.4, null], "900 K": [0.14, 1.2, 7.6, null]}}, "undoped_seebeck_coefficient_microvolt_per_K": {"600 K": -461, "900 K": -308}, "undoped_seebeck_coefficient_with_scattering_by_density_of_states_microvolt_per_K": {"600 K": -720, "900 K": -480}, "undoped_seebeck_coefficient_by_axis_microvolt_per_K": {"best conducting": {"600 K": -412, "900 K": -289}, "second": {"600 K": -486, "900 K": -322}, "third": {"600 K": -504, "900 K": -320}}, "undoped_conductivity_over_relaxation_time_1e18_per_ohm_m_s": {"600 K": 0.00069, "900 K": 0.021}, "undoped_conductivity_over_relaxation_time_by_axis_1e18_per_ohm_m_s": {"best conducting": {"600 K": 0.00081, "900 K": 0.024}, "second": {"600 K": 0.00072, "900 K": 0.021}, "third": {"600 K": 0.00053, "900 K": 0.016}}, "undoped_carriers_of_each_sign_per_cm3": {"600 K": 2700000000000000.0, "900 K": 9.4e+16}, "fermi_level_above_the_conduction_band_bottom_eV": {"300 K": [0.01, 0.13, 0.4, null], "600 K": [-0.05, 0.11, 0.38, null], "900 K": [-0.14, 0.06, 0.34, null]}, "conductivity_mass_in_electron_masses": {"300 K": [0.12, 0.14, 0.24, null], "600 K": [0.14, 0.15, 0.26, null], "900 K": [0.16, 0.18, 0.28, null]}, "seebeck_mass_in_electron_masses": {"300 K": [0.11, 0.11, 0.37, null], "600 K": [0.12, 0.13, 0.35, null], "900 K": [0.15, 0.17, 0.37, null]}, "highest_power_factor_over_relaxation_time_1e10_W_per_m_K2_s": {"300 K": 3.6, "600 K": 12, "900 K": 24}, "doping_at_that_power_factor_per_cm3": {"300 K": 2e+20, "600 K": 3e+20, "900 K": 3e+20}, "seebeck_coefficient_at_that_power_factor_microvolt_per_K": {"300 K": -44, "600 K": -75, "900 K": -101}, "with_a_coefficient_of_at_least_100_microvolt_per_K": {"highest_power_factor_over_relaxation_time_1e10_W_per_m_K2_s": {"300 K": 1.2, "600 K": 4.2}, "doping_at_that_power_factor_per_cm3": {"300 K": 3e+18, "600 K": 3e+19}, "seebeck_coefficient_at_that_power_factor_microvolt_per_K": {"300 K": -137, "600 K": -100}}, "gap_of_these_bands_eV": 0.85}, "ground_state": {"method": "r²SCAN+rVV10", "program": "dft", "energy_above_hull_meV_per_atom": 20, "magnetic_order": "none"}, "notes_on_the_results": {"notes": ["The bands are r²SCAN's, corrected by a fit to HSE06's own levels at 39 k-points. Near the edges the fit misses a point that is left out of it by about 8 meV, on average.", "The bands have a gap of 0.85 eV, against a gap of 0.33 eV in r²SCAN with spin–orbit coupling. HSE06 was made self-consistent on a thin k-mesh, which can widen a narrow gap by about 0.05 eV.", "Within 0.3 eV of their bottom, the conduction bands have minima at Γ (one valley).", "The undoped values hang on the gap, and the coefficient above all on the assumption that electrons and holes have the same relaxation time. At 600 and 900 K they hold only for a perfect crystal, since a real one's defects can outnumber so few carriers. At 300 K the gap is too wide for the sums to give them.", "A null Seebeck coefficient at one doping is where the Fermi level would lie over 0.5 eV beyond the gap, which wasn't calculated.", "The highest power factor is sought among the dopings of 10¹⁷ to 10²¹ per cm³ that give the coefficient the carriers' own sign, and leave the Fermi level within 0.5 eV of the gap. At 600 and 900 K it is still rising at one of those limits. At 300 and 600 K its coefficient is under 100 μV/K in size, so the carriers' own conduction of heat would leave a poor thermoelectric."]}, "run_times": {"this_property": ["r²SCAN single point, 2 runs (8 atoms): 14 s (50 k-points) and 20 s (200 k-points) on 4 vCPUs.", "r²SCAN single point with band energies, 2 runs (8 atoms, 96 k-points): 17 s (bands at 5 k-points) and 40 s (bands at 194 k-points) on 4 vCPUs.", "r²SCAN+SOC single point with band energies, 10 runs (8 atoms, 96 k-points): from 17 s (bands at 7 k-points) to 43 s (bands at 76 k-points) on 16 vCPUs (AMD EPYC), summing to 5.1 min.", "Gaussian-process model of a hybrid's correction to the bands, 3 runs: 1 to 3 s each on 4 vCPUs (AMD EPYC), summing to 6 s.", "HSE06+SOC single point with band energies, 2 runs (8 atoms, 16 k-points, light settings): 3.4 min (bands at 14 k-points) and 7.7 min (bands at 18 k-points) on 16 vCPUs (AMD EPYC).", "BoltzTraP2, band interpolation and Boltzmann transport (8 atoms, 10 bands, 366 irreducible k-points): 18 s on 4 vCPUs (AMD EPYC).", "BoltzTraP2, band interpolation and search for valleys (8 atoms, 10 bands, 366 irreducible k-points): 13 s on 4 vCPUs (AMD EPYC).", "Together these used 4.5 vCPU-hours."]}}